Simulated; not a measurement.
{"material": "amorphous SiO₂/largely crystalline HfO₂ with an oxide layer of 75% Ba and 25% Tb", "family": "dipole layers between amorphous silica and largely crystalline hafnia", "design": {"dopant": "Tb", "codopant": "Ba", "share": 75}, "added_cations_1e14_per_cm2": {"Ba": 5.44, "Tb": 1.81}, "method": "Learned potentials made this structure. NEP89 quenched the two films, and PET-MAD relaxed them, and then, with every mass set to 25 u, melted the middle of the stack at 5000 K, held it at 3200 K for 4.5 ps, cooled it to 1400 K in 9 ps and then to 100 K, and relaxed it. r²SCAN in our DFT code at 500 eV (PAW, Γ point, dipole correction) then relaxed it for up to 12 steps, towards 0.12 eV/Å. Atoms tagged 0 stayed where the potentials put them, and those tagged 2 moved as one body. The undoped stacks' and crystalline oxides' values were calculated beforehand in our DFT code, with the same PAW files. A threshold shift is the vacuum step of a blank, which is the same stack with a layer of HfO₂, less this stack's. The learned potential is poor for open 4f shells, so it melted Y in place of Tb, and only the DFT relaxation tells the two apart. There Tb is trivalent, with its 4f electrons held in the core, so their levels are left out of the gap.", "check_against_measurements": "This method missed its check: for six elements, differences between mean shifts were 0.32 V off, where 0.25 was allowed and predicting no change gives 0.44. That supports a large change's direction, and not its size. The other quantities are unchecked. No measured shift was compared for Ba. No measured shift was compared for Tb.", "limits": "There is no silicon channel, gate metal or fixed charge, and the layer was put at the interface by hand. The potentials have no explicit long-range electrostatics. PET-MAD's energies favour large dipoles more than r²SCAN's do, so it probably exaggerates differences between layers. The slab's free faces can set its gap. The melt's height is fixed by an assumed volume for each oxide, which the added thickness mostly repeats.", "note": "This is one small glass. Its step scatters from glass to glass by 0.6 to 1.2 V, depending on the layer, so only the mean of many is a prediction. A state's shares are as our DFT code divides it among the atoms, and another division would give other shares.", "caution": "Some of these results are doubtful; see the notes after them.", "zero_of_the_shifts": "The blank only adds HfO₂ to HfO₂, which should shift nothing, yet its vacuum step lies 0.26 ± 0.05 V from that of the stack with no layer, for an unknown cause. So the zero of these shifts is unsure by about that much, and those from the blank were mostly more negative than the measured ones.", "threshold_shift_of_all_cells_V": {"mean": -1.059, "standard_error": 0.084, "cells": 127, "mean_from_the_stack_with_no_layer": -0.798}, "r2SCAN": {"vacuum_step_hafnia_less_silica_eV": 0.301, "slab_gap_eV": 3.754, "highest_filled_state_shares": {"O": 0.96, "Si": 0.01, "Hf": 0.02, "Ba": 0.01, "Tb": 0.0}, "lowest_empty_state_shares": {"O": 0.61, "Si": 0.1, "Hf": 0.04, "Ba": 0.24, "Tb": 0.02}, "threshold_shift_V": -1.075, "largest_force_left_eV_per_angstrom": 0.053, "dopants": {"Ba": {"effective_coordination_number": 5.09, "oxygen_bond_angstrom": 2.686, "share_of_its_oxygens_on_Si": 0.35, "share_of_its_oxygens_on_Hf": 0.74}, "Tb": {"effective_coordination_number": 6.14, "oxygen_bond_angstrom": 2.283, "share_of_its_oxygens_on_Si": 0.0, "share_of_its_oxygens_on_Hf": 0.91}}, "Si_O_Si_bridges": 45, "oxygens_on_one_Si": 6, "O_O_bonds": 0}, "structure_from_the_learned_potentials": {"cell_angstrom": [10.5, 10.5, 30.0], "elements": "O O O O O O Si O O O O Si O Si O O O O O O Si Si O O O Si O O Si Si O O Si O O O Si Si O O O Si O Si O Si O O O O O Si Si Si O O Si Si O Si O Si O Si O O O Si O O O Si O O O Hf O O O Hf Hf Hf O O O Hf Hf O O O O O O O O O O O Hf O O Hf O Hf O Hf O O Hf Hf O O Hf O O Hf Hf Hf O O O O O Hf Hf Hf O O O O O O Hf O O O Hf Hf O O Hf Hf O O O O O O Ba O O Ba Tb O Ba Ba Ba O Ba O Tb", "tags": "10001101011011010100010001101011110100110100101110011000110110110010001012112222121121221212222111111221211221212112211222212111121221121112221211111111111111111", "positions_angstrom": [[10.368, 5.014, 12.577], [0.661, 9.747, 8.38], [6.392, 0.08, 6.115], [7.056, 6.276, 8.005], [9.008, 1.024, 11.981], [6.718, 4.455, 9.973], [3.548, 4.322, 8.627], [3.818, 9.45, 12.784], [1.014, 5.761, 5.757], [2.351, 8.755, 10.51], [6.528, 4.312, 13.442], [2.032, 4.522, 6.056], [4.596, 4.006, 15.292], [6.456, 9.389, 10.116], [0.21, 8.219, 6.262], [8.609, 2.021, 9.636], [8.786, 9.761, 7.105], [3.472, 5.527, 9.669], [6.623, 9.384, 8.53], [3.448, 2.837, 9.274], [7.683, 5.137, 8.936], [5.998, 3.436, 14.654], [4.848, 4.446, 7.658], [6.923, 8.059, 6.18], [3.56, 4.6, 5.404], [10.485, 5.955, 9.696], [4.806, 4.458, 11.677], [0.083, 6.417, 8.169], [1.668, 9.984, 9.688], [8.781, 2.547, 8.13], [5.708, 1.835, 14.582], [2.327, 4.698, 11.937], [3.698, 8.605, 11.452], [3.743, 6.949, 11.819], [0.452, 0.403, 6.002], [0.715, 2.558, 12.013], [10.4, 6.648, 6.559], [6.131, 1.59, 6.683], [0.431, 4.437, 10.069], [7.573, 8.359, 10.722], [1.228, 3.154, 5.607], [0.84, 4.096, 11.646], [7.602, 1.926, 7.242], [0.953, 1.858, 6.568], [0.54, 6.884, 10.89], [5.069, 4.354, 6.051], [8.78, 6.056, 9.99], [5.01, 8.84, 10.501], [7.061, 2.789, 11.673], [2.431, 1.623, 7.178], [10.278, 2.245, 7.622], [0.143, 1.002, 12.095], [7.838, 1.573, 10.993], [3.51, 1.493, 8.37], [5.62, 2.829, 5.731], [5.017, 1.381, 7.836], [8.04, 6.974, 11.337], [6.451, 4.351, 11.737], [8.871, 6.285, 6.072], [3.62, 5.431, 11.259], [0.781, 0.321, 10.751], [7.275, 6.494, 6.414], [6.933, 5.986, 11.837], [0.126, 6.648, 12.506], [2.263, 4.556, 7.668], [8.531, 4.134, 7.998], [6.791, 0.346, 10.744], [10.399, 9.663, 6.935], [6.222, 5.468, 5.659], [3.064, 0.186, 9.179], [1.016, 7.211, 13.664], [7.186, 9.444, 6.994], [3.559, 5.713, 17.02], [4.058, 10.229, 24.583], [5.6, 9.299, 18.316], [9.266, 7.804, 20.476], [9.295, 2.583, 22.582], [7.555, 7.789, 24.538], [7.56, 10.232, 24.586], [5.806, 3.83, 24.166], [5.944, 2.769, 20.411], [7.557, 1.172, 23.061], [0.581, 1.361, 20.899], [7.683, 3.71, 19.897], [4.056, 2.536, 24.533], [5.977, 2.241, 17.055], [4.061, 6.416, 23.06], [9.308, 0.052, 22.772], [4.082, 6.606, 20.958], [4.055, 4.98, 24.591], [0.586, 6.642, 20.975], [2.301, 2.576, 22.581], [0.561, 4.976, 24.596], [9.303, 7.83, 22.58], [5.81, 0.053, 22.768], [7.516, 6.711, 20.947], [5.472, 6.746, 18.823], [1.819, 3.169, 15.664], [2.252, 2.772, 20.484], [0.386, 3.852, 20.469], [2.374, 4.108, 18.77], [5.81, 9.082, 24.158], [5.803, 2.58, 22.578], [4.028, 5.345, 19.305], [7.556, 4.981, 24.595], [9.201, 2.433, 20.413], [4.077, 1.705, 16.928], [0.551, 2.534, 24.536], [9.305, 3.831, 24.17], [5.852, 7.985, 20.401], [5.809, 5.301, 22.776], [7.69, 9.058, 19.992], [7.558, 6.42, 23.066], [10.034, 4.327, 17.816], [5.283, 3.826, 18.355], [2.311, 9.078, 24.158], [0.561, 6.414, 23.063], [7.516, 10.06, 18.167], [4.164, 8.537, 15.574], [2.317, 7.825, 22.574], [7.55, 2.538, 24.538], [4.065, 7.787, 24.531], [9.309, 5.304, 22.783], [2.252, 8.1, 20.453], [4.057, 1.167, 23.058], [3.223, 3.664, 16.837], [2.432, 9.315, 18.611], [8.174, 8.764, 16.896], [9.265, 1.01, 18.873], [0.566, 7.784, 24.53], [7.527, 1.458, 21.044], [2.309, 5.298, 22.773], [9.308, 9.083, 24.163], [0.545, 0.152, 16.874], [2.191, 1.519, 18.916], [0.559, 10.225, 24.589], [0.574, 5.334, 19.129], [0.72, 0.172, 18.846], [4.046, 1.457, 20.911], [2.306, 0.05, 22.77], [0.556, 1.166, 23.063], [2.307, 3.83, 24.166], [6.095, 1.372, 18.902], [5.81, 7.829, 22.574], [7.085, 3.596, 15.924], [2.334, 6.678, 19.039], [0.395, 9.117, 20.182], [4.112, 9.081, 20.563], [10.209, 8.926, 15.366], [0.52, 0.382, 13.51], [7.273, 0.813, 16.583], [6.091, 9.827, 14.576], [4.081, 0.296, 19.103], [9.632, 6.772, 18.845], [3.42, 6.342, 14.433], [2.815, 0.866, 14.62], [9.867, 2.484, 16.173], [4.128, 3.91, 20.69], [7.638, 5.534, 17.848], [9.114, 7.309, 12.499], [3.925, 7.921, 17.533]]}, "structure_after_r2SCAN": {"cell_angstrom": [10.5, 10.5, 30.0], "elements": "O O O O O O Si O O O O Si O Si O O O O O O Si Si O O O Si O O Si Si O O Si O O O Si Si O O O Si O Si O Si O O O O O Si Si Si O O Si Si O Si O Si O Si O O O Si O O O Si O O O Hf O O O Hf Hf Hf O O O Hf Hf O O O O O O O O O O O Hf O O Hf O Hf O Hf O O Hf Hf O O Hf O O Hf Hf Hf O O O O O Hf Hf Hf O O O O O O Hf O O O Hf Hf O O Hf Hf O O O O O O Ba O O Ba Tb O Ba Ba Ba O Ba O Tb", "tags": "10001101011011010100010001101011110100110100101110011000110110110010001012112222121121221212222111111221211221212112211222212111121221121112221211111111111111111", "positions_angstrom": [[10.363, 4.936, 12.516], [0.661, 9.747, 8.38], [6.392, 0.08, 6.115], [7.056, 6.276, 8.005], [9.034, 0.973, 11.938], [6.706, 4.442, 9.947], [3.548, 4.322, 8.627], [3.637, 9.468, 12.651], [1.014, 5.761, 5.757], [2.395, 8.625, 10.338], [6.702, 4.284, 13.383], [2.032, 4.522, 6.056], [4.752, 3.928, 15.17], [6.468, 9.362, 10.121], [0.21, 8.219, 6.262], [8.632, 1.995, 9.62], [8.786, 9.761, 7.105], [3.521, 5.519, 9.669], [6.623, 9.384, 8.53], [3.448, 2.837, 9.274], [7.683, 5.137, 8.936], [6.204, 3.414, 14.622], [4.848, 4.446, 7.658], [6.923, 8.059, 6.18], [3.56, 4.6, 5.404], [10.485, 5.93, 9.686], [4.821, 4.42, 11.709], [0.083, 6.417, 8.169], [1.695, 9.923, 9.67], [8.781, 2.547, 8.13], [6.043, 1.794, 14.66], [2.327, 4.649, 11.873], [3.673, 8.543, 11.388], [3.741, 6.91, 11.823], [0.452, 0.403, 6.002], [0.723, 2.495, 11.905], [10.4, 6.648, 6.559], [6.131, 1.59, 6.683], [0.434, 4.408, 10.013], [7.624, 8.357, 10.696], [1.228, 3.154, 5.607], [0.851, 4.035, 11.584], [7.602, 1.926, 7.242], [0.953, 1.858, 6.568], [0.534, 6.85, 10.88], [5.069, 4.354, 6.051], [8.781, 6.031, 9.979], [5.044, 8.77, 10.511], [7.061, 2.756, 11.604], [2.431, 1.623, 7.178], [10.278, 2.245, 7.622], [0.168, 0.946, 12.081], [7.855, 1.534, 10.975], [3.51, 1.493, 8.37], [5.62, 2.829, 5.731], [5.017, 1.381, 7.836], [8.03, 6.958, 11.32], [6.47, 4.325, 11.714], [8.871, 6.285, 6.072], [3.645, 5.395, 11.263], [0.82, 0.191, 10.786], [7.275, 6.494, 6.414], [6.878, 6.005, 11.768], [0.114, 6.57, 12.484], [2.263, 4.556, 7.668], [8.531, 4.134, 7.998], [6.795, 0.326, 10.711], [10.399, 9.663, 6.935], [6.222, 5.468, 5.659], [3.064, 0.186, 9.179], [1.017, 7.111, 13.635], [7.186, 9.444, 6.994], [3.803, 5.576, 16.979], [4.335, 10.037, 24.51], [5.79, 9.418, 17.667], [9.531, 7.671, 20.392], [9.572, 2.39, 22.508], [7.832, 7.597, 24.464], [7.838, 10.04, 24.513], [6.083, 3.638, 24.092], [6.222, 2.598, 20.36], [7.834, 0.98, 22.988], [0.862, 1.191, 20.817], [7.964, 3.546, 19.871], [4.333, 2.344, 24.46], [6.263, 2.207, 16.981], [4.338, 6.224, 22.987], [9.585, -0.14, 22.699], [4.411, 6.404, 20.893], [4.332, 4.787, 24.518], [0.837, 6.492, 20.892], [2.578, 2.384, 22.507], [0.838, 4.784, 24.522], [9.58, 7.638, 22.507], [6.087, -0.139, 22.695], [7.821, 6.512, 20.867], [5.735, 6.667, 18.713], [2.012, 3.108, 15.569], [2.531, 2.618, 20.418], [0.661, 3.692, 20.409], [2.639, 3.984, 18.706], [6.087, 8.889, 24.085], [6.08, 2.388, 22.504], [4.319, 5.192, 19.204], [7.833, 4.789, 24.522], [9.474, 2.264, 20.366], [4.341, 1.642, 16.863], [0.828, 2.342, 24.463], [9.582, 3.639, 24.097], [6.122, 7.711, 20.407], [6.086, 5.108, 22.703], [7.848, 8.827, 19.784], [7.835, 6.227, 22.992], [10.292, 4.196, 17.774], [5.624, 3.728, 18.322], [2.588, 8.886, 24.085], [0.838, 6.221, 22.99], [7.739, 10.028, 18.082], [4.057, 8.424, 15.475], [2.594, 7.633, 22.5], [7.827, 2.346, 24.465], [4.342, 7.595, 24.458], [9.586, 5.112, 22.71], [2.475, 7.968, 20.374], [4.334, 0.975, 22.985], [3.42, 3.527, 16.735], [2.603, 9.2, 18.555], [8.311, 8.78, 16.69], [9.509, 0.837, 18.836], [0.843, 7.592, 24.457], [7.798, 1.268, 20.967], [2.586, 5.106, 22.7], [9.586, 8.891, 24.09], [0.795, 0.053, 16.797], [2.426, 1.415, 18.806], [0.836, 10.033, 24.516], [0.851, 5.178, 19.074], [0.969, 0.05, 18.779], [4.31, 1.261, 20.819], [2.583, -0.142, 22.696], [0.834, 0.974, 22.99], [2.584, 3.638, 24.093], [6.365, 1.235, 18.82], [6.087, 7.637, 22.5], [7.273, 3.67, 15.885], [2.608, 6.556, 18.99], [0.628, 8.985, 20.143], [4.442, 8.859, 20.242], [10.366, 8.866, 15.287], [0.537, 0.383, 13.518], [7.731, 0.921, 16.588], [6.304, 9.662, 14.999], [4.321, 0.205, 18.909], [9.947, 6.69, 18.75], [3.396, 6.199, 14.438], [2.935, 0.548, 14.621], [10.051, 2.362, 16.073], [4.388, 3.736, 20.599], [7.912, 5.403, 17.879], [9.104, 7.232, 12.492], [4.119, 7.823, 17.492]]}, "notes_on_the_results": {"known_limit": "Where our DFT code holds a lanthanide's 4f shell in the core, it uses pslibrary's PAW files with an added f projector. That projector was set by agreement with VASP, so a repeat in VASP isn't wholly independent. "}, "run_times": ["melt and quench of 2 cells with the learned potential PET-MAD, 64 runs (161 atoms): 2,252 to 5,806 s each on 4 vCPUs (AMD EPYC, Intel Xeon).", "r²SCAN relaxation in our DFT code, 127 runs (161 atoms): 147 to 1,047 s each on 16 vCPUs (AMD EPYC, Intel Xeon).", "HSE06 single point in our DFT code, 4 runs (161 atoms): 501 to 868 s each on 16 vCPUs (AMD EPYC, Intel Xeon)."]}